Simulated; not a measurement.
{"formula": "K2CdBe2S4", "space_group": "C2/m", "property": "Bader charges", "method": {"name": "r²SCAN, with Bader's analysis of the density", "program": "our DFT code", "known_error": "In our tests on over 100 crystals, our DFT code's and VASP's mean charges of an element differed by 0.01 e in the median, and by about 0.3 e at most, in perchlorates, where our DFT code's match a calculation with all the electrons."}, "notes": ["Sites are numbered by element in the order of the structure's list, and are given only where an element's atoms differ by 0.05 e or more.", "A Bader charge is not an oxidation state: in a salt it's usually smaller, and in an alloy it also counts how the atoms share the space.", "Our own script averages the atoms' charges, and gives any maximum of the density on a bond between two like atoms of a non-metal or metalloid to those atoms.", "The remaining notes are on the crystal's structure and ground state.", "The gap in r²SCAN is typically 20 to 30% too narrow, by our tests."], "structure": {"cell": {"a": 14.886, "b": 3.683, "c": 7.315, "beta": 110.31}, "sites": [["K", "4i", 0.1246, 0, 0.5272], ["Cd", "2a", 0, 0, 0], ["Be", "4i", 0.322, 0, 0.0218], ["S", "4i", 0.2137, 0, 0.1581], ["S", "4i", 0.4622, 0, 0.2164]], "relaxed_in": "r²SCAN", "starting_structure": "a calculated one from the Alexandria database"}, "values": {"mean_charges_e": {"K": 0.82, "Cd": 0.99, "Be": 1.68, "S": -1.5}, "charges_of_unlike_sites_e": {"S1": -1.64, "S2": -1.35}, "mean_basin_volumes_Å3": {"K": 20.9, "Cd": 16.8, "Be": 2.1, "S": 31.3}}, "ground_state": {"method": "r²SCAN", "program": "our DFT code", "energy_above_hull_meV_per_atom": 45, "magnetic_order": "none"}, "run_times": {"this_property": ["Our DFT code, r²SCAN single point with Bader charges (9 atoms, 200 k-points): 17 s on 4 vCPUs (Intel Xeon)."]}}